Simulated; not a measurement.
{"formula": "Ba5VN5", "space_group": "C2/m", "property": "magnetic moments under pressure", "method": {"name": "r²SCAN+rVV10, from cells of slightly less and more volume with the shape and atoms relaxed, at 0 K", "program": "dft", "known_error": "In our tests of r²SCAN on three strongly magnetic metals, the net moment's fall with pressure was within 12% of the measured one in two of them, but three times too small in YFe₂, and in 29 crystals whose d ln m/d ln V was 1 or more, another meta-GGA found no magnetic order in half, and typically differed by a factor of two in the rest."}, "caution": "The crystal's structure or ground state is in some doubt; see the notes after the results.", "values": {"log_moment_slope_with_log_volume": 1.79, "hydrostatic_bulk_modulus_GPa": 29.0}, "structure": {"cell": {"a": 10.561, "b": 11.84, "c": 9.427, "beta": 111.7}, "sites": [["Ba", "4i", 0.0822, 0, 0.1937], ["Ba", "4i", 0.3372, 0, 0.0014], ["Ba", "4i", 0.3948, 0, 0.6244], ["Ba", "8j", 0.1711, 0.2641, 0.7611], ["V", "4g", 0, 0.2415, 0], ["N", "4i", 0.3529, 0, 0.3144], ["N", "8j", 0.0646, 0.3292, 0.1691], ["N", "8j", 0.1336, 0.1484, 0.9916]], "relaxed_in": "r²SCAN+rVV10", "starting_structure": "a guess, made by putting other elements into another crystal's structure, and relaxing or resizing it with learned potentials"}, "ground_state": {"method": "r²SCAN+rVV10", "program": "dft", "energy_above_hull_meV_per_atom": 22, "magnetic_order": "ferrimagnetic", "kind_of_order_is_decided_in_this_method": false}, "notes_on_the_results": {"notes": ["With 2% less and more volume (steps of 0.02 in ln V), and the shape and atoms relaxed, in the same magnetic order, the pressure changes by +0.59 and −0.57 GPa, which is a bulk modulus of 29.0 GPa. Each 1% of volume changes a by 0.24%, b by 0.12% and c by 0.59%, and the angles too.", "The integral of the spin density's size, which is 0.05 μB per atom, changes by −4.01% when squeezed and by +3.15% when stretched, so d ln m/d ln V is 1.79.", "The remaining notes are on the crystal's structure and ground state.", "The magnetic order is undecided, since the lowest states are too close to rank with confidence. DFT often gives a metal weak moments that the real one lacks, so this one's may not be real.", "The ground state's bands, in r²SCAN+rVV10, touch or overlap only slightly, and that functional can close a real gap."]}, "run_times": {"this_property": ["r²SCAN+rVV10 relaxation in a fixed cell, 7 runs (22 atoms, 192 k-points, spin-polarised): from 81 s (3 steps) to 3.9 min (5 steps) on 16 vCPUs, summing to 18 min."]}}